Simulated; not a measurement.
{"formula": "C4H10N16O8", "space_group": "P-1", "property": "band gap", "method": {"name": "HSE06, without phonons or spin–orbit coupling, but for the values that name the coupling", "program": "dft", "known_error": ""}, "notes": ["Coordinates of k are in the reciprocal axes of the conventional cell."], "structure": {"cell": {"a": 6.423, "b": 7.584, "c": 8.376, "alpha": 97.59, "beta": 106.58, "gamma": 111.45}, "sites": [["C", "2i", 0.0277, 0.0429, 0.0892], ["C", "2i", 0.231, 0.1723, 0.3667], ["H", "2i", 0.0616, 0.7885, 0.5936], ["H", "2i", 0.3992, 0.9235, 0.1595], ["H", "2i", 0.4073, 0.3309, 0.618], ["H", "2i", 0.439, 0.7693, 0.4745], ["H", "2i", 0.4758, 0.8466, 0.8524], ["O", "2i", 0.1068, 0.748, 0.3839], ["O", "2i", 0.2388, 0.5021, 0.6972], ["O", "2i", 0.2769, 0.473, 0.1675], ["O", "2i", 0.4153, 0.669, 0.0202], ["N", "2i", 0.0123, 0.169, 0.3235], ["N", "2i", 0.0809, 0.3698, 0.8918], ["N", "2i", 0.0789, 0.3841, 0.7325], ["N", "2i", 0.1163, 0.9119, 0.8491], ["N", "2i", 0.2442, 0.0905, 0.2184], ["N", "2i", 0.2713, 0.5136, 0.0292], ["N", "2i", 0.4027, 0.2346, 0.5196], ["N", "2i", 0.4482, 0.0668, 0.2172]], "relaxed_in": "r²SCAN+rVV10", "starting_structure": "a measured one from the Crystallography Open Database"}, "values": {"band_gap_eV": 3.22, "gap_type": "direct", "valence_top_at": "zone-boundary point k = (0.5, 0, 0)", "conduction_bottom_at": "zone-boundary point k = (0.5, 0, 0)", "least_direct_gap_eV": 3.22, "band_gap_with_spin_orbit_eV": 3.22}, "ground_state": {"method": "r²SCAN+rVV10", "program": "dft", "energy_above_hull_meV_per_atom": 557, "band_gap_eV": 2.29, "magnetic_order": "none"}, "notes_on_the_results": {"notes": ["Spin–orbit coupling doesn't change the gap in r²SCAN on this structure, and so is taken not to change HSE06's."]}, "run_times": {"this_property": ["HSE06 single point with band energies (38 atoms, 36 k-points, bands at 6 k-points): 36 s on 16 vCPUs (AMD EPYC).", "r²SCAN single point, 2 runs (38 atoms): 6 s (36 k-points) and 16 s (120 k-points) on 16 vCPUs (AMD EPYC).", "r²SCAN single point with band energies, 2 runs (38 atoms, 36 k-points): 9 s (bands at 24 k-points) and 12 s (bands at 128 k-points) on 16 vCPUs (AMD EPYC).", "r²SCAN+SOC single point with band energies (38 atoms, 36 k-points, with a search for the band edges over many further k-points): 22 s on 16 vCPUs (AMD EPYC).", "Together these used 27 vCPU-minutes.", "Of these, the runs added for a study of the band edges with spin–orbit coupling (methods run: r²SCAN, r²SCAN+SOC) used 17 vCPU-minutes.", "A calculation may also rest on runs that weren't added for it."]}}